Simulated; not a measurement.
{"formula": "K2CeUO6", "space_group": "Fm-3m", "property": "refractive index and optical absorption", "method": {"name": "r²SCAN with spin–orbit coupling, by independent particles, with the shift that would give HSE06's gap without the coupling, and without excitons, local fields or phonons", "program": "dft", "known_error": "In our tests it missed 15 measured gaps of compounds of Tl, Pb or Bi by 0.4 eV on average, mostly too low, and eight refractive indices were 4% too high."}, "notes": ["Each transition is smeared by 0.1 eV, which limits how well an onset is placed.", "The remaining notes are on the crystal's structure and ground state.", "Where empty 5f levels set the gap, that in r²SCAN can be far narrower than a hybrid functional's, and we haven't tested it against measurement.", "With spin–orbit coupling a gap in r²SCAN is usually too narrow, so it needn't be nearer the real one than the gap without."], "values": {"refractive_index_at_long_wavelengths": 2.01, "electronic_permittivity": 4.05, "refractive_index_at_589_nm": 2.09, "abbe_number": 18, "onset_of_direct_absorption_at_1_per_μm_eV": 3.79, "onset_above_band_gap_eV": 0.48, "onset_of_direct_absorption_at_10_per_μm_eV": 4.07, "direct_absorption_at_589_nm_per_μm": 0, "efficiency_of_an_ideal_solar_cell_0.5_μm_thick_by_direct_absorption_percent": 0.6}, "structure": {"cell": {"a": 8.646}, "sites": [["K", "8c", 0.25, 0.25, 0.25], ["Ce", "4a", 0, 0, 0], ["U", "4b", 0.5, 0.5, 0.5], ["O", "24e", 0.2594, 0, 0]], "relaxed_in": "r²SCAN", "starting_structure": "a calculated one from the Alexandria database"}, "ground_state": {"method": "r²SCAN", "program": "dft", "energy_above_hull_meV_per_atom": 32, "magnetic_order": "none"}, "notes_on_the_results": {"notes": ["Every transition is moved up by 1.60 eV, which without the coupling would make the least direct gap 3.81 eV, as in HSE06. The coupling narrows r²SCAN's least direct gap by 0.51 eV, to 1.71 eV, which the shift makes 3.30 eV. It narrows r²SCAN's band gap by 0.51 eV, and the same change turns the 3.81 eV in HSE06 into 3.30 eV.", "Direct absorption that is under 1 per μm, but can still matter in a thick piece, begins at the least direct gap of 3.30 eV.", "Up to 10 eV, the mean ε₂, smoothed by 0.1 eV, has peaks of 4.4 at 4.8 eV, 4.1 at 6.5 eV and 4.6 at 7.6 eV.", "Without the coupling, by the same functional and shift, absorption would reach 1 per μm at 4.06 eV, which is 0.25 eV above its band gap of 3.81 eV; the index at 589 nm would be 2.12; the Abbe number would be 19.2; a film's efficiency would be 0.0%.", "With an empty 5f shell, the real absorption can begin far under HSE06's gap. UO₃'s begins about 1 eV under it (Wei et al., Chem. Sci. 16, 6744, 2025), and uranyl salts absorb from 2.5 eV (Skrodzki et al., Sci. Rep. 8, 11629, 2018), though our HSE06 gives UO₂F₂ a gap of 5.0 eV. r²SCAN misplaces the f levels of Ce and uranium, so the transitions from or to them are unreliable."]}, "run_times": {"this_property": ["HSE06 single point (10 atoms, 4×4×4 k-mesh): 23 s on 16 vCPUs (Intel Xeon).", "r²SCAN+SOC single point with band energies (10 atoms, 4×4×4 k-mesh, with a search for the band edges over many further k-points): 6 s on 16 vCPUs (Intel Xeon).", "r²SCAN+SOC single point with independent-particle optics (10 atoms, 5×5×5 k-mesh, 30×30×30 k-mesh for the optics, 116 empty bands): 29 min on 16 vCPUs (AMD EPYC).", "r²SCAN single point with independent-particle optics (10 atoms, 5×5×5 k-mesh, 30×30×30 k-mesh for the optics, 98 bands): 84 s on 16 vCPUs (Intel Xeon).", "r²SCAN single point with independent-particle optics (10 atoms, 5×5×5 k-mesh, 98 bands, k·p interpolation between the k-points): 37 s on 4 vCPUs (Intel Xeon).", "Together these used 8.2 vCPU-hours."]}}